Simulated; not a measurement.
{"formula": "CuGaS2", "space_group": "I-42d", "property": "a calculation that gave no result", "of": "the paramagnet's gap, local moments and mass enhancement, from its d electrons' repulsion", "method": {"name": "DFT+DMFT, starting from the crystal as relaxed in r²SCAN", "program": "Quantum ESPRESSO 7.5", "settings": {"double_counting": "fixed", "kelvin": 600, "anion_u": true}, "in_general": "Dynamical mean-field theory solves open d shells' density–density repulsion by quantum Monte Carlo, without magnetic order, spin–orbit coupling or correlations between atoms. It starts from DFT, with a fixed U lowering anions' p levels. U is from linear response (±0.5 eV), and J 70% of the atom's. Gaps are mostly within 1 eV of measurement (Fe₂O₃'s is nearly doubled), γ within about threefold. Some Mott insulators stay metallic. Its bands are r²SCAN's, or PBEsol's if that loop fails, lets a d count run away or loses a high spin. In our tests its gaps on r²SCAN's and PBEsol's bands differed by up to about 0.8 eV, either way. On r²SCAN's its γ was lower in 9 of 10 metals, typically by 15%, and so further below measurement in 8. On r²SCAN's bands over a third of the high-spin oxides of Mn, Fe and Co didn't settle, and so got no values. On PBEsol's, the fluoride MnF₂'s gap is 2 to 4 eV too narrow. Quantum ESPRESSO gives the bands and U. TRIQS gives the orbitals and lattice sums, and w2dynamics the Monte Carlo, which TRIQS repeats. Our own scripts run the loop, fit the self-energy, and derive gaps, masses and γ."}, "notes": ["Its times may leave out other runs that it had begun."], "structure": {"cell": {"a": 5.319, "c": 10.513}, "sites": [["Cu", "4a", 0, 0, 0], ["Ga", "4b", 0, 0, 0.5], ["S", "8d", 0.2501, 0.25, 0.125]], "relaxed_in": "r²SCAN", "starting_structure": "a measured one from the Crystallography Open Database"}, "notes_on_the_results": {"notes": ["In PBEsol without spin, the d shell of Cu has under 0.25 states in the nearest 1.5 eV of the filled bands or of the empty ones. That is this method's cut-off, so it finds no open shell to correlate."]}, "run_times": {"this_calculation": ["Quantum ESPRESSO, PBEsol ground state with its orbital projections (8 atoms): 23 s on 16 vCPUs (AMD EPYC)."]}}